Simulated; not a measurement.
{"formula": "V2Ni3Pd2", "space_group": "C2/m", "property": "magnetocrystalline anisotropy and orbital moments", "method": {"name": "r²SCAN with spin–orbit coupling, in the projected form, by second variation, summed by tetrahedra", "program": "dft", "known_error": "On 20 ferromagnetic metals in our tests, given their measured structures and orders, it had the measured easy direction for 16 and the anisotropy constant within a factor of two for 10, but another order can reverse its sign. r²SCAN has no unique form for spins that can tilt. On 60 random magnets with small cells, in the DFT code but with smearing, older PAW data and coarser k-meshes, the spin–orbit part in its multicollinear form, which we trust less, differed from the projected form's by a median of 21%, and had the other sign for 6. In the projected form, second variation came within 10% of self-consistent runs for 56 of the 58 of those that had both."}, "notes": ["The anisotropy is for 0 K, and includes the dipolar energy. We haven't tested the orbital moments against measurements.", "An element's sites are numbered as they come in the structure.", "The remaining notes are on the crystal's structure and ground state.", "r²SCAN can give a metal moments that are too large, or that the real one lacks, and can choose the wrong order."], "structure": {"cell": {"a": 8.317, "b": 3.61, "c": 5.826, "beta": 97.07}, "sites": [["V", "4i", 0.4283, 0, 0.293], ["Ni", "2a", 0, 0, 0], ["Ni", "4i", 0.1338, 0, 0.429], ["Pd", "4i", 0.289, 0, 0.847]], "relaxed_in": "r²SCAN", "starting_structure": "a calculated one from the Alexandria database"}, "values": {"anisotropy_constant_MJ_per_m3": 0.093, "anisotropy_energy_meV_per_magnetic_atom": 0.025, "easy_axis": "[0.19 1 −0.72]", "hard_axis": "[0.07 1 0.56]", "direction_is_clear_of_the_k_point_error": true, "orbital_moments_μB": {"spins along [0.19 1 −0.72]": {"V": 0.003, "Ni1": 0.01, "Ni2": 0.003}, "spins along [1 −0.62 0.36]": {"V": 0.0, "Ni1": 0.012, "Ni2": 0.002}}}, "ground_state": {"method": "r²SCAN", "program": "dft", "energy_above_hull_meV_per_atom": 71, "magnetic_order": "antiferromagnetic"}, "notes_on_the_results": {"notes": ["In the calculated order, spins are parallel out to 2.56 Å, and opposed in all of the V–V pairs at 3.61 Å and in all at 3.75 Å. The real crystal's pattern can be another.", "Spin–orbit coupling is added to the collinear state by second variation. In r²SCAN the spin moments within atomic spheres are V ±0.77, Ni1 ±0.17, Ni2 ±0.03 μB.", "The easiest direction is [0.19 1 −0.72]. Spins along [1 −0.62 0.36] cost 0.0252 meV per magnetic atom more, and along [0.07 1 0.56], the hardest, 0.0874. The barrier between the first two is K = 0.093 MJ/m³, to within about 0.012 from the k-points and how they are summed. The order has less symmetry than the crystal, and this is for the domain whose spins are reversed by the shortest step along [110] and kept by that along [1 −1 0].", "In meV per magnetic atom, the energy along [1 −0.62 0.36] less that along [0.19 1 −0.72] is made of +0.0230 from spin–orbit coupling in second variation with smearing, +0.0065 from removing the smearing and −0.0043 from the dipolar fields between the atoms (without a sample's shape). Half the change in each element's spin–orbit energy is V +0.0018, Ni +0.0132, Pd +0.0075. That splits what two elements cause together equally between them, and would add up to the first part if second order were exact.", "Orbital moments are means over a site's atoms, projected on orthogonalised (Löwdin) atomic orbitals, in second variation, and positive where parallel to the atom's spin.", "The dipolar part is summed over the spin density of the run without spin–orbit coupling. It leaves out each atom's field on itself, taking an atom to be all the points that lie nearest to it. With touching spheres as the atoms, it would be −0.0042 meV per magnetic atom, in place of −0.0043.", "In its projected form, r²SCAN sees the spin density only along the direction that is being tested, so a tilt of the spins away from that direction has no exchange field.", "The finest k-mesh has 1,920 points. The directions' energies are summed on it by tetrahedra, which have no smearing but converge more slowly with the k-mesh. The density, the spin and orbital moments and the elements' shares have a Gaussian smearing of 0.1 eV. The PAW data and the cutoff, of 528 eV, are the defaults of the DFT code."]}, "run_times": {"this_property": ["r²SCAN single point (14 atoms, 240 k-points, spin-polarised): 41 s on 16 vCPUs (Intel Xeon).", "NumPy and SciPy, dipolar sum over the spin density: 3 s on 16 vCPUs (Intel Xeon).", "r²SCAN single point with force-theorem magnetic anisotropy, continued from the converged state (14 atoms, 240 k-points, 1,920-point k-mesh for the non-self-consistent bands, spin-polarised): 7.9 min on 16 vCPUs (Intel Xeon).", "Together these used 2.3 vCPU-hours."]}}